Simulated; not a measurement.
{"film": "amorphous InGaZnO₄ of low density (5.53 g/cm³)", "defect": "one added H", "series": "Added H atoms in amorphous InGaZnO₄ of low density (5.53 g/cm³), from site to site", "method": "Plane-wave PAW DFT in our DFT code, at the one k-point (¼, ¼, ¼) and at the film's own fixed lattice. r²SCAN found the structures, with the middle of a smooth cutoff at 330 eV in the searches and then at 540 eV. HSE06, DD-PBE0 and HISS are single points at those structures, at 510 eV. DD-PBE0 has 1/ε∞ = 0.292 of exact exchange, by the film's calculated ε∞, and HISS is a double range-separated hybrid. An even number of electrons was relaxed without spin, and then tested for a lower magnetic state in r²SCAN, but in the hybrids only at saddles with a narrow gap. \"HSE06, relaxed\" is no single point, but has each structure converged again in HSE06. At each charge DFT relaxed starting structures about the site, and for a full shell that stayed there a learned potential proposed more. The lowest form at the site was taken, which needn't be the lowest in the cell. Where hops were searched, it then settled, step by step, into any lower minimum that it reaches with its electrons kept, either over less than 0.2 eV or, if that minimum is no hop away, by a way no higher than its lowest hop. Values are for the settled form unless they say otherwise. H was searched throughout one sphere, of radius 3.5 Å about an O, so its forms lie at different places. At +1 it's a hydroxyl. At −1 it was searched as H⁻ on metal, and separately as a hydroxyl beside two electrons that metals trap within 4.2 Å of the H, and a level takes the lower of those in each method unless it says otherwise. That second search mostly began by drawing two metals together as the O between them made way. It had no learned potential, hops or settling, so how fast its form arises is unknown, and charge 0 wasn't started from it. A formation energy has the Fermi level at the conduction edge, counts O from ½O₂ and H from ½H₂ at rest, and has Kumagai and Oba's correction for a charge's images. A level (q/q′) is the Fermi level at which those charges tie. Levels are counted from the same method's conduction edge in the perfect cell, with its atoms at rest, so a negative one is in the gap and a positive one in the band. That edge is at Γ, from a 2×2×2 mesh. Electrons that spread over more than a quarter of the atoms are the band's, and give no value. Atoms' shares and charges, lengths and harmonic wavenumbers are r²SCAN's. A free energy adds the ideal gas and three modes for each atom that comes or goes, and no other change in the film's vibrations or edges. To see whether the glass itself had relaxed, each full shell's form was undone, with any missing O put back in the best of up to 25 holes. A form one hop away wasn't, and may include such a gain. It's the end of one of the lowest few hops, and others may end lower. In, Ga and Zn count as bonded to O within 2.65, 2.35 and 2.5 Å, and to H within 2.45, 2.2 and 2.25. A bond to O is broken or made if it passes that by 0.15 Å on both sides. Coordinates are in Å from the O, the vacant site, the H or the middle of two H.", "film's_making": "The film is modelled by 8 cubic, periodic and stoichiometric cells of 168 atoms, with no surface and no hydrogen of their own. A learned potential cooled each from a melt, at 10 K/ps from 1,900 to 700 K, in a swollen box that it then released, which left it less dense, with wider voids. r²SCAN relaxed the cells to zero pressure, though a cube keeps a shear stress of about 1 GPa, and aged them: it put a vacancy (neutral, and +2) or a proton at each O, or a hydride beside each metal atom, relaxed, undid that and relaxed again, and kept any form that was over 0.04 eV lower with no O–O or metal–metal bond. A wider search can still find lower ones. A sputtered or ALD film isn't made so, and its structure may differ.", "known_errors": "At 34 sites r²SCAN's search was repeated with twice the effort and another seed. Of their 60 forms, 49 kept their energy within 0.05 eV. Seven came out lower, by up to 0.4 eV (about 30% of r²SCAN's gap), and four higher, by up to 0.75. Forms in five compositions were relaxed again in cells eight times as large, in r²SCAN at the lower cutoff and with no new search. Some bare vacancies then gave their electrons to the band, and fell by 0.4 to 1.5 eV (30% of r²SCAN's gap or more), so the small cell can hold forms that a film wouldn't. They were all three neutral ones whose filled level lay within 0.3 eV of the conduction edge, three of 13 from there to 0.7, and seven of nine at +1 within 0.6, but none of 13 deeper forms. With electrons kept at the defect, 39 levels moved by 0.05 eV (root mean square; 4% of that gap), and 81 formation energies by 0.06, but 20 others, in which more than five atoms move over 0.5 Å, by 0.18 (15%). At the same structures, 16 r²SCAN levels differed in VASP by 0.04 eV, and 40 formation energies by 0.07 (root mean squares; 3 and 5% of the gap). From each method's conduction edge, 29 levels lay on average 0.57 eV higher in r²SCAN than in the RPA with G₀W₀'s edge, and 0.40 higher in HSE06 (19 and 14% of G₀W₀'s gap). DD-PBE0's and HISS's differed from the RPA's by 2 and 5% of it (root mean squares), though their gaps are 17% wider. Those tests were made before the hydroxyl was searched at −1. With about twice the starts its energy stayed within 0.05 eV at 17 of 24 sites, fell at six, by up to 0.3 eV (about 25% of r²SCAN's gap), and rose at one, by 0.4. A site then also starts from the whole cell's other minima, which lowered about one in eight, by a median of 0.3 eV and up to 1.2. Others may be missed by as much. In cells eight times as large, 20 forms with two electrons trapped beside one H were relaxed again too. Five of the nine whose filled level lay over r²SCAN's conduction edge or within 0.3 eV of it gave them to the band, but none of 11 deeper ones. With their electrons kept, their levels moved by 0.05 eV (root mean square; 3% of r²SCAN's gap). With the hydroxyl, 13 r²SCAN levels differed in VASP by 0.02 eV (2% of the gap), and 11 lay on average 0.57 eV over the RPA's, HSE06's 0.36 over, DD-PBE0's 0.04 under and HISS's 0.06 over (19, 12, 1 and 2% of G₀W₀'s gap). The correction for images puts its whole charge at the H, which by a model of two point charges lowers its level by about 0.02 eV.", "lab_check": "We found no measured thermodynamic level or formation energy of this defect in an amorphous film, so those and their trends with composition are unchecked. r²SCAN and HSE06 make H a shallow donor in crystalline ZnO, In₂O₃ and β-Ga₂O₃, as H or muonium is observed to be, while DD-PBE0 and HISS put its (+1/−1) level 0.3 eV under β-Ga₂O₃'s conduction edge. In dense amorphous InGaZnO₄ each method makes the lowest H⁺ stabler than the lowest H⁻ up to the conduction edge, in all eight cells, and in HSE06 no neutral atom was stable at any of 58 sites, as measured carriers and muons imply. A hydroxyl beside two trapped electrons, which was searched after that check, is stabler than the cell's lowest H⁺ at the edge in one of them in DD-PBE0 and HISS, and in none in r²SCAN or HSE06. With no bar set, H⁻'s filled level there (at the 50 or so sites where it stood out from the valence band) was on average 27% shallower in HSE06 than a measured state that grows with H but may be OH's, and 3 to 6% deeper in HISS and DD-PBE0. Five of hydrogen's harmonic wavenumbers in crystalline ZnO and In₂O₃ were 5.3% from measured ones in r²SCAN (root mean square, with the stretches' anharmonicity taken out), which just misses our bar of 5%. HSE06's gap of amorphous InGaZnO₄ is 21% under measured ones, and DD-PBE0's and HISS's are 8 to 9% over.", "cell": {"atoms": "In24 Ga24 Zn24 O96", "side_Å": 13.27, "film's_density_g/cm³": 5.53}, "site": "cell 6, site 78, an O that was chosen at random, apart from its cell's others", "cell's_gap_eV": {"r²SCAN": 1.4, "HSE06": 2.57, "DD-PBE0": 3.68, "HISS": 3.44, "HSE06, relaxed": 2.65}, "calculated_static_permittivity_in_the_correction": 11.0, "charges": [{"charge": "+1", "starting_structures": "56, of which 11 went to another place or bonding", "hydrogen_is": "a hydroxyl", "hydrogen": [{"nearest_O_Å": 0.989, "next_O_Å": 1.68, "between_those_O_Å": 2.63, "nearest_O's_metals": "Ga at 1.91 Å (4 O), In at 2.08 Å (5 O)", "Bader_charge_e": 0.63}], "from_the_chosen_site_Å": 2.89, "film's_change": {"furthest_move": "Ga by 0.64 Å", "move_over_0.5_Å": "1 Ga", "bonds_broken": "1 Ga–O"}, "atoms_within_3.5_Å_xyz": "H 0.00 0.00 0.00; O -0.60 0.03 0.78; O 0.67 -0.50 -1.45; Ga -0.86 -1.54 -1.61; Ga 0.21 0.67 2.39; In -2.53 0.74 0.46; Ga 0.99 1.09 -2.43; O -2.19 -0.29 -1.83; O 2.03 0.70 2.06; O -0.99 -2.99 -0.46; O -0.22 2.45 2.17; O -0.11 2.52 -2.15; In 2.81 -1.12 -1.68; O 1.40 -2.62 1.79", "H's_wavenumbers_cm⁻¹": [3203, 1177, 782], "formation_energy_eV": {"r²SCAN": -0.6, "HSE06": -0.41, "DD-PBE0": 0.03, "HISS": -0.1, "HSE06, relaxed": -0.37}, "of_which_the_images'_correction_in_r²SCAN_eV": 0.13, "to_add_for_a_free_energy_eV": {"for its H, against 0.05 bar of H₂": {"100 °C": 0.44}}}, {"charge": "0", "searched_without": "any start from the hydroxyl beside trapped electrons, which with one electron may be a form too, and the lowest", "starting_structures": "2, of which 2 gave electrons to the conduction band", "no_form": "r²SCAN found none here, and the hybrids weren't tried."}, {"charge": "−1", "searched_as": "H⁻ on metal", "starting_structures": "45, of which 11 went to another place or bonding and 6 gave electrons to the conduction band", "hydrogen_is": "H on metal", "hydrogen": [{"nearest_O_Å": 2.346, "its_metals": "Ga at 1.53 Å (3 O)", "Bader_charge_e": -0.38}], "from_the_chosen_site_Å": 4.65, "film's_change": {"furthest_move": "Ga by 1.62 Å", "move_over_0.5_Å": "1 Ga", "bonds_broken": "2 Ga–O"}, "atoms_within_3.5_Å_xyz": "H 0.00 0.00 0.00; Ga 0.05 -1.52 -0.22; O 1.37 1.74 0.77; Ga 1.68 1.43 -1.07; O 0.14 1.39 -2.06; O -2.31 -0.04 -1.26; O 1.08 -2.19 1.26; Zn -1.66 1.79 -1.31; O -1.46 -2.31 0.66; O 0.76 -2.17 -1.77; O 2.77 -0.04 -1.11; Ga 0.14 3.14 1.09; O -1.36 3.10 0.07; Ga -0.50 -2.54 2.25; In -3.20 -1.26 0.17", "H's_wavenumbers_cm⁻¹": [2060, 691, 645], "highest_filled_Kohn–Sham_level_with_over_8%_on_H,_where_near_or_over_the_valence_edge_eV": {"HSE06": -2.55, "DD-PBE0": -3.64, "HISS": -3.43, "HSE06, relaxed": -2.59}, "formation_energy_eV": {"r²SCAN": 1.45, "HSE06": 1.19, "DD-PBE0": 0.69, "HISS": 0.69, "HSE06, relaxed": 1.16}, "of_which_the_images'_correction_in_r²SCAN_eV": 0.12, "a_lower_form_one_hop_away": {"hop": "H moves among the metals", "barrier_in_r²SCAN_eV": 0.85, "formation_energy_eV": {"r²SCAN": 1.15, "HSE06": 0.99, "DD-PBE0": 0.52, "HISS": 0.63, "HSE06, relaxed": 0.95}}, "to_add_for_a_free_energy_eV": {"for its H, against 0.05 bar of H₂": {"100 °C": 0.32, "250 °C": 0.44}}}, {"charge": "−1", "searched_as": "a hydroxyl beside two trapped electrons", "starting_structures": "99, of which 27 went to another place or bonding, 40 gave electrons to the conduction band and 3 trapped their charge elsewhere in the film. The structure given was relaxed from a minimum of another search in this cell", "hydrogen_is": "a hydroxyl", "hydrogen": [{"nearest_O_Å": 1.001, "next_O_Å": 1.65, "between_those_O_Å": 2.63, "nearest_O's_metals": "Ga at 1.92 Å (4 O), In at 2.07 Å (4 O)", "Bader_charge_e": 0.64}], "trapped_electrons": {"of_the_highest_filled_level": "In with 3 O has 16% (and gains 0.65 e), Ga with 3 O has 16% (and gains 0.54 e)", "closest_of_those_metals": "In–Ga at 2.61 Å, against 3.35 in the perfect film"}, "from_the_chosen_site_Å": 2.97, "film's_change": {"furthest_move": "O by 2.14 Å", "move_over_0.5_Å": "7 O, 4 In, 1 Ga and 1 Zn", "bonds_broken": "2 In–O and 2 Ga–O", "bonds_made": "3 In–O, 1 Ga–O and 1 Zn–O"}, "atoms_within_3.5_Å_xyz": "H 0.00 0.00 0.00; O -0.54 0.08 0.84; O 0.58 -0.45 -1.48; Ga -0.92 -1.54 -1.74; Ga 0.27 0.77 2.43; In -2.47 0.79 0.58; Ga 0.97 0.99 -2.68; O -2.37 -0.42 -1.88; O 2.08 0.81 2.09; O -0.97 -3.03 -0.59; O -0.18 2.55 2.20; O 1.46 -2.55 1.77; In 2.86 -1.11 -1.60; O 2.72 1.04 -1.90; O -0.20 2.47 -2.47", "H's_wavenumbers_cm⁻¹": [2973, 1199, 864], "trapped_electrons'_Kohn–Sham_level_eV": {"r²SCAN": -0.96, "HSE06": -1.7, "DD-PBE0": -2.7, "HISS": -2.32, "HSE06, relaxed": -1.76}, "formation_energy_eV": {"r²SCAN": 0.34, "HSE06": 0.23, "DD-PBE0": -0.12, "HISS": 0.37, "HSE06, relaxed": 0.17}, "of_which_the_images'_correction_in_r²SCAN_eV": 0.07, "relaxed_at_+1,_in_r²SCAN_at_the_lower_cutoff": {"over_the_form_given_at_+1_eV": 1.27, "film's_furthest_atom_from_its_first_place_Å": 1.36}}], "level_(+1/−1)_from_the_conduction_edge_eV": {"r²SCAN": 0.47, "HSE06": 0.32, "DD-PBE0": -0.08, "HISS": 0.24, "HSE06, relaxed": 0.27}, "that_level_with_each_form_at_−1_eV": {"searched as H⁻ on metal": {"r²SCAN": 1.02, "HSE06": 0.8, "DD-PBE0": 0.33, "HISS": 0.4, "HSE06, relaxed": 0.77}, "searched as a hydroxyl beside two trapped electrons": {"r²SCAN": 0.47, "HSE06": 0.32, "DD-PBE0": -0.08, "HISS": 0.24, "HSE06, relaxed": 0.27}}, "that_level_with_the_lower_forms_one_hop_away_eV": {"r²SCAN": 0.47, "HSE06": 0.32, "DD-PBE0": -0.08, "HISS": 0.24, "HSE06, relaxed": 0.27}, "stable_charge_at_the_conduction_edge,_before_any_hop": {"r²SCAN": "+1", "HSE06": "+1", "DD-PBE0": "−1", "HISS": "+1", "HSE06, relaxed": "+1"}, "those_methods_agree_on_it": false, "repeats": [{"method": "Exact exchange with RPA correlation in our DFT code, on r²SCAN's orbitals, with a screening cutoff of 200 eV and at the same k-point and structures. The program warns of so coarse a mesh, but in one InGaZnO₄ cell a 2×2×2 one moved a level and two barriers by under 0.01 eV (about 1% of a barrier). The gap and the edge are G₀W₀'s, on r²SCAN, with a 2×2×2 mesh and a screening cutoff of 100 eV, and the images' correction is r²SCAN's.", "cell's_gap_eV": 3.15, "level_(+1/−1)_with_the_first_form_at_−1,_from_the_conduction_edge_eV": 0.34}], "notes": ["In the first form at −1, it settled outside the places or the bonding that were searched, and the values are for where it went.", "In the first form at −1, the film doesn't go back once the defect is undone, but in r²SCAN stays 0.94 eV over where it began.", "In the second form at −1, the film doesn't go back once the defect is undone, but in r²SCAN stays 0.81 eV over where it began."], "note_on_the_runs": "A run of rough relaxations has up to four, with the time of all and the steps of the longest.", "run_times": ["rough r²SCAN relaxations of a search, in our DFT code, 33 runs (168 to 169 atoms): 55 to 569 s each on 8 vCPUs (AMD EPYC, Intel Xeon).", "relaxations with a learned potential, and not DFT, 2 runs (169 atoms): 5 to 9 s each on one shared H100.", "r²SCAN relaxation and single point, in our DFT code, 6 runs (168 to 169 atoms): 190 to 263 s each on 8 vCPUs (AMD EPYC, Intel Xeon).", "single points in HSE06, DD-PBE0, HISS, with the search for lower states, in our DFT code, 3 runs (168 to 169 atoms): 51 to 71 s each on one H200.", "HSE06 relaxation and single point, in our DFT code, 3 runs (168 to 169 atoms): 20 to 22 s each on one H200.", "r²SCAN force constants by finite differences, in our DFT code, 3 runs (169 atoms): 311 to 609 s each on 8 vCPUs (AMD EPYC).", "the molecule H₂ in each method, in our DFT code (2 atoms): 53 s on one H200.", "rough r²SCAN relaxations of a search, in our DFT code, 28 runs (168 to 169 atoms): 157 to 2,427 s each on 4 vCPUs (AMD EPYC, Intel Xeon).", "single points in HSE06, DD-PBE0, HISS, with the search for lower states, in our DFT code (169 atoms): 44 s on one H100.", "HSE06 relaxation and single point, in our DFT code (169 atoms): 28 s on one H100.", "single point with r²SCAN, then GW, in our DFT code (168 atoms): 41 s on one H200.", "single point with r²SCAN, then the RPA, in our DFT code (169 atoms): 100 s on one H200.", "single point with r²SCAN, then the RPA, in our DFT code (169 atoms): 311 s on one H100.", "single points in r²SCAN, HSE06, DD-PBE0, HISS, with the search for lower states, in our DFT code (168 atoms): 166 s on one H200.", "single points in HSE06, with the search for lower states, in our DFT code (168 atoms): 36 s on one H200."]}